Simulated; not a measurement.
{"formula": "U2PuN3", "space_group": "Immm", "property": "band gap", "method": {"name": "HSE06, without phonons or spin–orbit coupling", "program": "dft", "known_error": "In our tests HSE06 left no gap in two magnets that are measured to have one of about 1 eV or more."}, "notes": ["The calculation keeps the crystal's symmetry, so it could miss a gap that needs orbitals or charges to order, or atoms to pair.", "The remaining notes are on the crystal's structure and ground state.", "A partly filled 5f shell has several states in r²SCAN, and a calculation can end in one that is up to 0.1 eV per atom above the lowest, with another gap and another ranking of the magnetic orders. In our tests, r²SCAN's volumes for metals with moments on uranium, plutonium or americium ran from 6% too small to 15% too large. In our tests against measurement, r²SCAN bound U₂N₃ too strongly, by 0.12 to 0.15 eV per atom, though it had UN's formation energy right.", "The ground state's moments on uranium and plutonium are the spins alone, without the orbital moments that spin–orbit coupling brings. The real moments on uranium and plutonium, and their order, may be quite different, and in many such metals they vanish.", "r²SCAN can give a metal moments that are too large, or that the real one lacks, and can choose the wrong order."], "caution": "The crystal's structure or ground state is in some doubt; see the notes after the results.", "structure": {"cell": {"a": 3.437, "b": 4.928, "c": 10.534}, "sites": [["U", "4i", 0, 0, 0.3338], ["Pu", "2a", 0, 0, 0], ["N", "2d", 0.5, 0, 0.5], ["N", "4j", 0.5, 0, 0.1744]], "relaxed_in": "r²SCAN", "starting_structure": "a calculated one from the Alexandria database"}, "values": {"band_gap_eV": 0.0}, "ground_state": {"method": "r²SCAN", "program": "dft", "energy_above_hull_meV_per_atom": 10, "band_gap_eV": 0.0, "band_gap_with_spin_orbit_eV": 0.0, "magnetic_order": "antiferromagnetic"}, "notes_on_the_results": {"notes": ["The remaining notes are on the crystal's structure and ground state.", "In its magnetic order, a distortion strains the crystal by up to 1.5% and shifts atoms by up to 0.02 Å, which is averaged out in the structure that is given.", "DFT can miss strong correlation in the 5f bands of uranium and plutonium, so the real states at the Fermi level may be quite different.", "Spin–orbit coupling takes the ground state's density of states at the Fermi level from 0.63 to 0.88 per eV per atom. So large a change may come from a sharp peak, and is then unreliable."]}, "run_times": {"this_property": ["HSE06 single point with band energies (12 atoms, 108 k-points, bands at 13 k-points, spin-polarised): 40 min on 16 vCPUs (AMD EPYC).", "PBEsol+U single point, with its SCF unconverged (12 atoms, 24 k-points, spin-polarised): 5.8 min on 4 vCPUs (Intel Xeon).", "PBEsol+U single point, 3 runs (12 atoms, 24 k-points, spin-polarised): 30 s to 6.0 min each on 4 vCPUs (Intel Xeon), summing to 9.8 min.", "PBEsol+U search for the lowest filling of the orbitals (12 atoms, 24 k-points, spin-polarised, light settings): 20 min on 4 vCPUs (Intel Xeon).", "HSE06 single point with band energies, with its SCF unconverged, 6 runs (12 atoms, 108 k-points, bands at 13 k-points, spin-polarised): 2.9 to 12 min each on 16 vCPUs, summing to 35 min.", "Together these used 23 vCPU-hours."]}}